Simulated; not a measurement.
{"formula": "Cs2Zn3Te4", "space_group": "Ibam", "property": "Bader charges", "method": {"name": "r²SCAN+rVV10, with Bader's analysis of the density", "program": "our DFT code", "known_error": "In our tests on over 100 crystals, our DFT code's and VASP's mean charges of an element differed by 0.01 e in the median, and by about 0.3 e at most, in perchlorates, where our DFT code's match a calculation with all the electrons."}, "notes": ["A Bader charge is not an oxidation state: in a salt it's usually smaller, and in an alloy it also counts how the atoms share the space.", "Our own script averages the atoms' charges, and gives any maximum of the density on a bond between two like atoms of a non-metal or metalloid to those atoms.", "The values leave out spin–orbit coupling.", "The remaining notes are on the crystal's structure and ground state.", "The gap in r²SCAN+rVV10 is typically 20 to 30% too narrow, by our tests.", "With spin–orbit coupling a gap in r²SCAN+rVV10 is usually too narrow, so it needn't be nearer the real one than the gap without."], "values": {"mean_charges_e": {"Cs": 0.78, "Zn": 0.6, "Te": -0.84}, "mean_basin_volumes_Å3": {"Cs": 38.3, "Zn": 16.6, "Te": 44.8}}, "structure": {"cell": {"a": 6.375, "b": 12.622, "c": 15.197}, "sites": [["Cs", "8j", 0.2313, 0.3779, 0], ["Zn", "4a", 0, 0, 0.25], ["Zn", "8g", 0, 0.2682, 0.25], ["Te", "16k", 0.2275, 0.1301, 0.1501]], "relaxed_in": "r²SCAN+rVV10", "starting_structure": "a calculated one from the Open Quantum Materials Database"}, "ground_state": {"method": "r²SCAN+rVV10", "program": "our DFT code", "energy_above_hull_meV_per_atom": 0, "magnetic_order": "none"}, "run_times": {"this_property": ["Our DFT code, r²SCAN+rVV10 single point with Bader charges (18 atoms, 81 k-points): 30 s on 16 vCPUs (Intel Xeon)."]}}